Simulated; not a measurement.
{"what": "The passage of one Cu atom through graphene with a single C vacancy whose 3 rim atoms are replaced by N.", "series": ["Metals through graphene with a single C vacancy whose 3 rim atoms are replaced by N (the metal changes)", "Cu through openings in graphene (the opening changes)"], "method": "Plane-wave PAW DFT in our DFT code, with a smooth cutoff about 510 eV, Gaussian smearing of 0.05 eV, a dipole correction and a search for lower electronic states at each minimum and top. Structures, and every value that names no other method, are from r²SCAN+rVV10 on a shifted 2×2 k-mesh, at its own lattice constant. The values of HSE06+rVV10, rev-vdW-DF2, RPBE are single points at those structures, and not their own minima or saddles. HSE06's rVV10 has our DFT code's own fitted damping. RPBE has no dispersion. Each value under energies includes the change that r²SCAN+rVV10 gave on a shifted 4×4 k-mesh. The periodic cell is neutral, with one guest, and the sheet free-standing, with no substrate, metal film or field. Energies are static, with no zero-point or thermal terms, and with collinear spin and no spin–orbit coupling.", "search": "The learned potential PET-MAD-S 1.6 proposed the structures: it dropped the atom on up to ten spots of each face (or of one, where they're alike) and put it at 16 random places in the sheet, all within 2.3 Å of the defect's middle, and relaxed 6 ways through, of which 1 had its minima relaxed in DFT. The minima and tops given here were then relaxed in r²SCAN+rVV10, with every atom free and the cell fixed, the tops by a climbing elastic band. The atom was also dropped into the widest channel in r²SCAN+rVV10 itself. The path is the lowest over all those hops, which may be joined through copies by symmetry. Hops that looked far lower than the highest weren't climbed. No path was tried on which the atom stays behind in place of one of the sheet's, so a lower route may exist.", "lab_check": "The barriers are unchecked, as we found no measured one for a metal's passage through a known opening. Against related measurements, mostly on supported sheets or bulk crystals, r²SCAN+rVV10 missed two of our marks. Taking a top under the free atom's energy plus 0.3 eV as passable, it gave 4 of 5 reported outcomes (3 of them inferred with DFT's help), but not the only one that was blocked, Au at bilayer silica. For K on graphene it gave a binding 46% (0.46 eV) stronger, and a height just over 7% lower, than those on graphite, against marks of 25% and 7%. It met our marks on 6 bond lengths in graphene's holes (1.2% off on average; 4 are EXAFS fits of N-doped carbon powders) and on adatoms' sites and magnetism (5 of 6 right, but not Co's site).", "known_errors": "The search can miss a lower path or minimum. A second one, with other random starts and twice the effort, moved 5 of 58 random cases' barriers by over 0.1 eV: one down by 0.4 eV (53%), and four up by 8 to 14%. Another learned potential led DFT to a barrier over 0.1 eV lower in 2 of 27 (by 4 to 5%), and to such a deeper minimum in 1 of 28 (by 7% of its binding). Cells about twice as large moved 10 barriers by 0.05 eV on average (1.5% of their mean, but 45% of the smallest), and their binding energies by up to 7%, though the cases that depend most on the k-mesh weren't among them. In 4 cases VASP, on the same structures, differed by up to 0.02 eV in the barrier (at most 8%) and up to 0.13 eV in the binding energy (29% of that one).", "definitions": "A minimum counts if the guest has pulled none of the sheet's atoms from its place and lies within 3.1 Å of the defect's axis, or else only where no other was found. A landing is the lowest such one that an atom dropped from that side relaxed into, which can lie within the sheet, or at which the proposed paths stopped at over 0.5 Å from the middle on that side, if the way from there has the same top. A barrier is the path's top over that landing, so it leaves out the energy to get away again afterwards. The binding energy is the free atom's and the empty sheet's, less that of the deepest minimum that counts, which needn't lie on the path. A height is over the sheet's middle plane, as that lies about the atom. The solid metal is fcc Cu.", "empty_sheet": {"cell": "N3C68", "unstrained_lattice_constant_A": 2.455, "faces_are_alike": true, "widest_straight_channel_radius_to_the_nuclei_A": 1.5, "buckling_A": 0.37, "cell_moment_muB": {"r²SCAN+rVV10": 1.0, "HSE06+rVV10": 1.0, "rev-vdW-DF2": 0.68, "RPBE": 0.87}, "work_function_of_the_upper_face_eV": 4.62, "about": "This is the lowest form that was found from starts near the plain cut. One whose atoms have hopped to other sites could be lower.", "largest_move_as_the_opening_relaxed_A": 0.21}, "free_atom_moment_muB": {"r²SCAN+rVV10": 1.0, "HSE06+rVV10": 1.0, "rev-vdW-DF2": 1.0, "RPBE": 1.0}, "outcome": "In r²SCAN+rVV10 the opening holds the atom 3.0 eV more tightly than the perfect sheet does, so getting away costs more than passing.", "energies": {"barrier_from_above_eV": {"r²SCAN+rVV10": 1.06, "HSE06+rVV10": 1.27, "rev-vdW-DF2": 1.2, "RPBE": 1.44}, "binding_energy_eV": {"r²SCAN+rVV10": 3.65, "HSE06+rVV10": 3.37, "rev-vdW-DF2": 3.26, "RPBE": 2.51}, "top_over_the_free_atom_eV": {"r²SCAN+rVV10": -2.59, "HSE06+rVV10": -2.1, "rev-vdW-DF2": -2.05, "RPBE": -1.07}, "deepest_minimum_over_the_solid_metal_eV": {"r²SCAN+rVV10": 0.48}, "top_over_the_solid_metal_eV": {"r²SCAN+rVV10": 1.54}, "deepest_minimum_over_an_adatom_on_the_perfect_sheet_eV": {"r²SCAN+rVV10": -3.03, "HSE06+rVV10": -3.12, "rev-vdW-DF2": -2.87, "RPBE": -2.61}, "top_over_an_adatom_on_the_perfect_sheet_eV": {"r²SCAN+rVV10": -1.97, "HSE06+rVV10": -1.85, "rev-vdW-DF2": -1.67, "RPBE": -1.17}}, "agreement": {"barrier_from_above": "The 4 functionals span 0.38 eV (36% of r²SCAN+rVV10's value), and agree on the sign.", "binding_energy": "The 4 functionals span 1.14 eV (31% of r²SCAN+rVV10's value), and agree on the sign.", "top_over_the_free_atom": "The 4 functionals span 1.52 eV (59% of r²SCAN+rVV10's value), and agree on the sign."}, "rates": {"about": "log₁₀ of the passages a second of an atom at the upper landing, by Arrhenius's law with an assumed, and not calculated, attempt frequency of 10¹³ per second. It leaves out getting away on the far side, and the atom's leaving by easier ways.", "at_100_C": {"r²SCAN+rVV10": -1.3, "HSE06+rVV10": -4.2, "rev-vdW-DF2": -3.2, "RPBE": -6.4, "spread_in_decades": 5.1}, "at_400_C": {"r²SCAN+rVV10": 5.1, "HSE06+rVV10": 3.5, "rev-vdW-DF2": 4.0, "RPBE": 2.2, "spread_in_decades": 2.8}}, "landing_from_above": {"height_A": 1.27, "nearest_neighbours_A": {"N": [1.92, 1.92, 1.92]}, "guest_hirshfeld_moment_muB": 0.0, "guest_bader_charge_e": 0.7, "largest_move_of_a_sheet_atom_A": 0.59, "cell_moment_muB": {"r²SCAN+rVV10": 0.0, "HSE06+rVV10": 0.0, "rev-vdW-DF2": 0.0, "RPBE": 0.0}, "work_function_of_the_upper_face_eV": 3.93}, "top_of_the_path": {"height_A": 0.02, "nearest_neighbours_A": {"N": [1.72, 1.73, 1.73]}, "guest_hirshfeld_moment_muB": 0.0, "guest_bader_charge_e": 0.76, "largest_move_of_a_sheet_atom_A": 0.61, "cell_moment_muB": {"r²SCAN+rVV10": 0.0, "HSE06+rVV10": 0.0, "rev-vdW-DF2": 0.0, "RPBE": 0.0}, "work_function_of_the_upper_face_eV": 4.12, "energy_of_bending_the_sheet_alone_eV": 1.42}, "path": {"about": "From above to below, in r²SCAN+rVV10, without the finer mesh. Energies count from the landing from above, and the images' include the smearing's entropy.", "steps": [{"minimum_eV": 0.0, "height_A": 1.27, "nearest_neighbours_A": {"N": [1.92, 1.92, 1.92]}}, {"hop": "climbed", "top_eV": 1.07, "images_height_A": [1.27, 1.19, 0.02, -0.9, -1.23, -1.27], "images_eV": [0.0, 0.16, 1.07, 0.37, 0.06, 0.0], "images_cell_moment_muB": [0, 0, 0, 0, 0, 0]}, {"minimum_eV": 0.0, "height_A": -1.27, "nearest_neighbours_A": {"N": [1.92, 1.92, 1.92]}}], "crosses_this_far_from_the_axis_A": 0.1}, "structures": {"about": "Cartesian positions in Å, from r²SCAN+rVV10, of the guest and of 24 of the sheet's atoms about its way.", "cell": [[14.728, 0.0, 0.0], [-7.364, 12.755, 0.0], [0.0, 0.0, 14.0]], "empty": ["N 1.30 -0.75 -0.04", "C -1.17 2.14 -0.05", "N -0.01 1.50 -0.17", "C -1.22 3.56 -0.01", "C 1.27 -2.08 0.02", "C 2.47 -2.84 0.02", "C 2.44 -0.06 -0.05", "C 3.70 -0.72 -0.03", "C 1.16 2.13 -0.10", "C 2.41 1.39 -0.09", "C 0.00 4.27 -0.02", "C 1.22 3.56 -0.03", "C 3.70 -2.13 0.00", "C 3.64 2.10 -0.06", "C -3.69 -0.72 0.01", "C -3.69 -2.13 0.02", "C -2.47 -2.83 0.03", "C -2.44 -0.05 0.07", "N -1.30 -0.74 0.20", "C -3.65 2.10 0.01", "C -2.41 1.39 0.01", "C 0.00 -4.20 0.05", "C -1.26 -2.08 0.10", "C 0.00 -2.78 0.07"], "landing_from_above": ["Cu 0.00 0.00 1.52", "N 1.36 -0.79 0.42", "C -1.19 2.17 0.21", "N 0.00 1.57 0.41", "C -1.23 3.57 0.02", "C 1.28 -2.12 0.22", "C 2.47 -2.85 0.02", "C 2.47 -0.05 0.22", "C 3.70 -0.72 0.02", "C 1.19 2.17 0.22", "C 2.42 1.40 0.20", "C 0.00 4.27 -0.02", "C 1.23 3.57 0.02", "C 3.70 -2.13 -0.02", "C 3.65 2.11 0.06", "C -3.70 -0.72 0.02", "C -3.70 -2.13 -0.02", "C -2.47 -2.85 0.02", "C -2.47 -0.05 0.21", "N -1.36 -0.79 0.42", "C -3.65 2.11 0.06", "C -2.42 1.40 0.19", "C 0.00 -4.22 0.07", "C -1.28 -2.12 0.22", "C 0.00 -2.80 0.20"], "top_of_the_path": ["Cu 0.06 0.02 -0.01", "N 1.46 -0.82 0.54", "C -1.20 2.21 -0.39", "N 0.03 1.67 -0.49", "C -1.24 3.60 -0.22", "C 1.31 -2.15 0.35", "C 2.50 -2.87 0.20", "C 2.52 -0.05 0.24", "C 3.74 -0.73 0.11", "C 1.22 2.21 -0.15", "C 2.42 1.40 0.05", "C 0.00 4.29 -0.10", "C 1.24 3.60 -0.03", "C 3.71 -2.14 0.14", "C 3.66 2.11 0.05", "C -3.74 -0.73 -0.16", "C -3.71 -2.14 -0.03", "C -2.50 -2.88 0.08", "C -2.51 -0.06 -0.27", "N -1.43 -0.84 -0.19", "C -3.66 2.11 -0.28", "C -2.42 1.40 -0.37", "C 0.00 -4.23 0.20", "C -1.30 -2.15 0.06", "C 0.00 -2.80 0.24"]}, "run_times": ["relaxation with r²SCAN+rVV10 in our DFT code (2 atoms): 4 s on 8 vCPUs (AMD EPYC).", "starting structures, relaxed by the learned potential PET-MAD-S 1.6 (71 atoms): 63 s on 4 vCPUs (AMD EPYC).", "r²SCAN+rVV10 relaxations in our DFT code, with searches for lower electronic states, 7 runs (71 to 72 atoms): 145 to 316 s each on 16 vCPUs (AMD EPYC).", "a search for resting places and paths, by the learned potential PET-MAD-S 1.6 (72 atoms): 259 s on 8 vCPUs (AMD EPYC).", "r²SCAN+rVV10 climbing elastic band in our DFT code, with a search for lower electronic states at its top (72 atoms): 247 s on 16 vCPUs (AMD EPYC).", "single points in our DFT code, with searches for lower electronic states, by r²SCAN+rVV10, rev-vdW-DF2, RPBE, 4 runs (1 to 72 atoms): 37 to 311 s each on 16 vCPUs (AMD EPYC).", "HSE06+rVV10 single point in our DFT code, started from r²SCAN+rVV10's, with searches for lower electronic states (72 atoms): 42 s on one H100.", "HSE06+rVV10 single point in our DFT code, started from r²SCAN+rVV10's, with searches for lower electronic states, 3 runs (1 to 72 atoms): 18 to 43 s each on one H200.", "single points in our DFT code, with searches for lower electronic states, by r²SCAN+rVV10 (71 atoms): 80 s on 16 vCPUs (AMD EPYC).", "r²SCAN+rVV10 relaxation of the solid metal in our DFT code (1 atoms): 9 s on 8 vCPUs (AMD EPYC)."]}